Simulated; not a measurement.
{"formula": "SrMo2O2(P2O7)2", "space_group": "P2_1/c", "property": "lattice thermal conductivity", "of": {"temperature_K": 300}, "method": {"name": "the phonons' Boltzmann equation with three-phonon, four-phonon and isotope scattering but none by spins, and wave-like tunnelling between branches, on forces from r²SCAN+U", "program": "The DFT code, phono3py 4.13 and FourPhonon 1.3, with our own scripts for the force constants", "known_error": "In our test of r²SCAN near 300 K on 44 crystals that are bonded in three dimensions, it lay typically 13% above single crystals' measured values and 50% above polycrystals', and one in ten was off by a factor of 2. None of those was a metal or a magnet, or held hydrogen."}, "notes": ["The crystal is taken as perfectly ordered, and any mixing of its elements on one kind of site, as in a solid solution, would usually lower the conductivity, and greatly if their masses differ widely.", "The conductivity is a mean over directions, for the perfect lattice as it is at 0 K, whether or not that survives to this temperature.", "The force constants were fitted to the forces in 70 randomly displaced supercells, with Born charges found by perturbation theory with PBEsol+U, on the crystal as relaxed in that, with a U of 4.38 eV on Mo.", "The forces are those of the antiferromagnetic state that was calculated, at 0 K. Heat that the spins carry is left out, and so is their scattering of phonons. That scattering would lower the lattice's part, above all where the spins are disordered. In our test at 300 K, MnF₂, MnO and MnTe, and NiO and Fe₂O₃ with a U, came out at 0.7 to 1.4 times their measured conductivities, but Cr₂O₃ at 3.4 times.", "The strongest bonds set the cubic forces' share, which says little of a loosely held atom.", "The carriers' medians are weighted by the heat that each mode carries, and that of the free path needn't be the product of the other two. These medians follow whichever modes still carry the heat, so more scattering can raise them.", "Branches are counted from the lowest at each wavevector.", "The phonons' mesh has 105 wavevectors, and a listed mode's share of the heat is that of all its equivalent wavevectors together. The modes nearest Γ also stand for the longer waves that the mesh misses, so their shares, and those of the lowest frequencies, depend on the mesh. The four-phonon rates are sampled at random, so the lifetime and share of a mode that is scattered mostly that way can be far off.", "Tunnelling between branches is in the conductivity, and is left out of the shares of the heat and of the medians.", "An element's sites are numbered in the order in which the structure lists them.", "The heat capacity and the diffusivity too are the vibrations' alone.", "Wavevectors q are in the reciprocal axes of the conventional cell.", "The remaining notes are on the crystal's structure and ground state.", "The gap in r²SCAN+U may be too narrow, but a U on Mo or W can also open a gap in a crystal that is really a metal.", "r²SCAN+U can choose the wrong magnetic order, or give one to a crystal that really has none.", "A U can give moments to a compound with one d electron that really has none, as it does the metal SrVO₃, and VO₂, whose ions really pair."], "values": {"conductivity_W_per_m_K": 1.5, "conductivity_by_axis_W_per_m_K": {"a": 1.5, "b": 1.5, "c": 1.6}, "isotopically_pure_conductivity_W_per_m_K": 1.5, "conductivity_in_100_nm_grains_W_per_m_K": 1.4, "conductivity_by_axis_within_one_100_nm_grain_W_per_m_K": {"a": 1.3, "b": 1.4, "c": 1.4}, "frequency_below_which_heat_is_carried_in_100_nm_grains_cm-1": {"50%": 61, "90%": 231}, "percent_of_heat_by_the_lowest_three_branches_in_100_nm_grains": 55, "lattice_thermal_diffusivity_mm2_per_s": 0.73, "isochoric_heat_capacity_MJ_per_m3_K": 2.11, "heat_carriers": {"median_free_path_nm": 10, "median_speed_km_per_s": 2.7, "median_lifetime_ps": 4.0, "percent_of_heat_capacity_that_carries_half_the_heat": 0.63}, "frequency_below_which_heat_is_carried_cm-1": {"50%": 58, "90%": 196}, "percent_of_heat_by_frequency_cm-1": {"0 to 50": 41, "50 to 100": 34, "100 to 150": 11, "150 to 200": 4, "200 to 250": 2, "250 to 300": 2, "300 to 350": 1, "over 350": 5}, "percent_of_heat_by_branch": {"1": 23, "2": 22, "3": 17, "4": 2, "5": 4, "6": 1, "7 to 138": 31}, "modes_that_carry_the_most_heat": [{"branch": 3, "at": "q = (0, 1/7, 0)", "equivalent_wavevectors": 2, "frequency_cm-1": 38, "speed_km_per_s": 5.7, "lifetime_ps": 12, "percent_of_heat": 4.8}, {"branch": 1, "at": "q = (1/5, 0, 0)", "equivalent_wavevectors": 2, "frequency_cm-1": 32, "speed_km_per_s": 2.9, "lifetime_ps": 21, "percent_of_heat": 4.5}, {"branch": 1, "at": "q = (1/5, 1/7, 0)", "equivalent_wavevectors": 4, "frequency_cm-1": 34, "speed_km_per_s": 2.8, "lifetime_ps": 14, "percent_of_heat": 4.5}, {"branch": 3, "at": "q = (1/5, 0, −1/3)", "equivalent_wavevectors": 2, "frequency_cm-1": 59, "speed_km_per_s": 5.0, "lifetime_ps": 7.2, "percent_of_heat": 4.1}, {"branch": 2, "at": "q = (0, 1/7, 0)", "equivalent_wavevectors": 2, "frequency_cm-1": 24, "speed_km_per_s": 3.7, "lifetime_ps": 20, "percent_of_heat": 3.4}, {"branch": 1, "at": "q = (0, 0, 1/3)", "equivalent_wavevectors": 2, "frequency_cm-1": 34, "speed_km_per_s": 3.0, "lifetime_ps": 14, "percent_of_heat": 3.3}, {"branch": 3, "at": "q = (1/5, 0, 0)", "equivalent_wavevectors": 2, "frequency_cm-1": 53, "speed_km_per_s": 4.4, "lifetime_ps": 6.2, "percent_of_heat": 3.1}, {"branch": 2, "at": "q = (0, 1/7, 1/3)", "equivalent_wavevectors": 4, "frequency_cm-1": 46, "speed_km_per_s": 3.2, "lifetime_ps": 6.1, "percent_of_heat": 2.7}], "heat_capacity_weighted_anharmonic_linewidth_percent_of_frequency": 2.4, "cubic_forces_at_classical_thermal_displacements_percent_of_harmonic": 13, "four_phonon_percent_of_heat_carrying_phonons_scattering": 26, "tunnelling_percent_of_conductivity": 26}, "structure": {"cell": {"a": 7.956, "b": 7.76, "c": 12.309, "beta": 129.27}, "sites": [["Sr", "2a", 0, 0, 0], ["Mo", "4e", 0.3909, 0.2187, 0.8373], ["P", "4e", 0.038, 0.615, 0.2138], ["P", "4e", 0.3456, 0.0981, 0.5638], ["O", "4e", 0.0823, 0.1506, 0.2284], ["O", "4e", 0.0988, 0.7308, 0.6743], ["O", "4e", 0.1372, 0.0048, 0.4312], ["O", "4e", 0.2206, 0.0124, 0.8118], ["O", "4e", 0.2773, 0.2046, 0.6349], ["O", "4e", 0.369, 0.6214, 0.585], ["O", "4e", 0.4289, 0.2202, 0.5106], ["O", "4e", 0.4953, 0.0406, 0.3385]], "relaxed_in": "r²SCAN+U (U = 2.7 eV on Mo)", "starting_structure": "a calculated one from the Materials Project"}, "ground_state": {"method": "r²SCAN+U", "program": "dft", "energy_above_hull_meV_per_atom": 0, "magnetic_order": "antiferromagnetic"}, "notes_on_the_results": {"notes": ["The conductivity would be 35% higher without four-phonon scattering, and unchanged in the relaxation-time approximation.", "Our own correction for the longest sound waves, which phono3py's mesh samples poorly, gives 13% of the conductivity.", "The grains' walls are taken to scatter every phonon. The conductivity in grains includes 0.41 W/(m K) of tunnelling, which was calculated again with the walls' scattering added to the modes' widths. The values by axis within one grain include tunnelling.", "Tunnelling isn't calculated again for the mean values without four-phonon scattering and with one isotope of each element, but is held at 0.41 W/(m K).", "By the fitted force constants, the lowest optical mode at Γ is 50 cm⁻¹, with 90% of its kinetic energy on O (32% on O7 and 17% on O8) and 10% on P; and the lowest mode of the waves that double the cell, at q = (0, 0, 1/2), is 49 cm⁻¹, with 39% of its kinetic energy on O, 28% on Mo, 17% on P and 16% on Sr. A mode can be low because its atoms are heavy, so these shares needn't show which atom is held most loosely.", "A separate calculation of its harmonic spectrum, by frozen waves, found no imaginary mode at its own wavevectors."]}, "run_times": {"this_property": ["Drawing of randomly displaced supercells: 9 s on 4 vCPUs (AMD EPYC).", "r²SCAN+U single point, 74 runs (spin-polarised): from 25 s (138 atoms, 2 k-points) to 2.5 min (230 atoms, 4 k-points) on 16 vCPUs, summing to 81 min.", "PBEsol+U single point, 3 runs (46 atoms, spin-polarised): from 36 s (3×3×3 k-mesh) to 68 s (72 k-points) on 16 vCPUs (AMD EPYC), summing to 2.4 min.", "PBEsol+U search for the lowest filling of the orbitals (46 atoms, 4 k-points, spin-polarised, light settings): 58 s on 4 vCPUs (AMD EPYC).", "PBEsol+U relaxation (46 atoms, 3×3×3 k-mesh, spin-polarised, 9 steps): 79 s on 16 vCPUs (AMD EPYC).", "PBEsol+U single point with band energies, 2 runs (46 atoms, 72 k-points, spin-polarised): 2.1 min (bands at 54 k-points) and 2.2 min (bands at 37 k-points) on 16 vCPUs (AMD EPYC).", "PBEsol+U DFPT permittivity and Born charges with their ground state (46 atoms, 36 k-points, further k-points of its own for the field's response, spin-polarised): 3.2 min on 16 vCPUs (AMD EPYC).", "phono3py and FourPhonon, phonon Boltzmann transport with three-phonon scattering and randomly sampled four-phonon processes, after a fit of force constants to given forces (46 atoms, 105 three-phonon q-points): 22 min on 16 vCPUs (AMD EPYC).", "Together these used 31 vCPU-hours."]}}